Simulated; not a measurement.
{"film": "amorphous In–Ga oxide (In:Ga = 1:1)", "defect": "an oxygen vacancy", "series": "Oxygen vacancies in amorphous In–Ga oxide (In:Ga = 1:1), from site to site", "method": "Plane-wave PAW DFT in our DFT code, at the one k-point (¼, ¼, ¼) and at the film's own fixed lattice. r²SCAN found the structures, with the middle of a smooth cutoff at 330 eV in the searches and then at 540 eV. HSE06, DD-PBE0 and HISS are single points at those structures, at 510 eV. DD-PBE0 has 1/ε∞ = 0.275 of exact exchange, by the film's calculated ε∞, and HISS is a double range-separated hybrid. An even number of electrons was relaxed without spin, and then tested for a lower magnetic state in r²SCAN, but in the hybrids only at saddles with a narrow gap. \"HSE06, relaxed\" is no single point, but has each structure converged again in HSE06. At each charge DFT relaxed starting structures about the site, and for a full shell that stayed there a learned potential proposed more. The lowest form at the site was taken, which needn't be the lowest in the cell. Where hops were searched, it then settled, step by step, into any lower minimum that it reaches with its electrons kept, either over less than 0.2 eV or, if that minimum is no hop away, by a way no higher than its lowest hop. Values are for the settled form unless they say otherwise. A vacancy lies at that O site of the perfect film which is left over when all O are matched to those by the least movement, so it can move while trapped electrons stay on some of the same metals. An ionised one often settles at another site, and its main level then includes that move. Annealing, which wasn't done, would let an ionised one find lower sites and the glass close up further about it, and so raise its levels. A formation energy has the Fermi level at the conduction edge, counts O from ½O₂ and H from ½H₂ at rest, and has Kumagai and Oba's correction for a charge's images. A level (q/q′) is the Fermi level at which those charges tie. Levels are counted from the same method's conduction edge in the perfect cell, with its atoms at rest, so a negative one is in the gap and a positive one in the band. That edge is at Γ, from a 2×2×2 mesh. Electrons that spread over more than a quarter of the atoms are the band's, and give no value. Atoms' shares and charges, lengths and harmonic wavenumbers are r²SCAN's. A free energy adds the ideal gas and three modes for each atom that comes or goes, and no other change in the film's vibrations or edges. To see whether the glass itself had relaxed, each full shell's form was undone, with any missing O put back in the best of up to 25 holes. A form one hop away wasn't, and may include such a gain. It's the end of one of the lowest few hops, and others may end lower. In, Ga and Zn count as bonded to O within 2.65, 2.35 and 2.5 Å, and to H within 2.45, 2.2 and 2.25. A bond to O is broken or made if it passes that by 0.15 Å on both sides. Coordinates are in Å from the O, the vacant site, the H or the middle of two H.", "film's_making": "The film is modelled by 8 cubic, periodic and stoichiometric cells of 180 atoms, with no surface and no hydrogen of their own. A learned potential cooled each from a melt, at 10 K/ps from 1,900 to 700 K, at no pressure. r²SCAN relaxed the cells to zero pressure, though a cube keeps a shear stress of about 1 GPa, and aged them: it put a vacancy (neutral, and +2) or a proton at each O, or a hydride beside each metal atom, relaxed, undid that and relaxed again, and kept any form that was over 0.04 eV lower with no O–O or metal–metal bond. A wider search can still find lower ones. A sputtered or ALD film isn't made so, and its structure may differ.", "known_errors": "At 34 sites r²SCAN's search was repeated with twice the effort and another seed. Of their 60 forms, 49 kept their energy within 0.05 eV. Seven came out lower, by up to 0.4 eV (about 30% of r²SCAN's gap), and four higher, by up to 0.75. Forms in five compositions were relaxed again in cells eight times as large, in r²SCAN at the lower cutoff and with no new search. Some bare vacancies then gave their electrons to the band, and fell by 0.4 to 1.5 eV (30% of r²SCAN's gap or more), so the small cell can hold forms that a film wouldn't. They were all three neutral ones whose filled level lay within 0.3 eV of the conduction edge, three of 13 from there to 0.7, and seven of nine at +1 within 0.6, but none of 13 deeper forms. With electrons kept at the defect, 39 levels moved by 0.05 eV (root mean square; 4% of that gap), and 81 formation energies by 0.06, but 20 others, in which more than five atoms move over 0.5 Å, by 0.18 (15%). At the same structures, 16 r²SCAN levels differed in VASP by 0.04 eV, and 40 formation energies by 0.07 (root mean squares; 3 and 5% of the gap). From each method's conduction edge, 29 levels lay on average 0.57 eV higher in r²SCAN than in the RPA with G₀W₀'s edge, and 0.40 higher in HSE06 (19 and 14% of G₀W₀'s gap). DD-PBE0's and HISS's differed from the RPA's by 2 and 5% of it (root mean squares), though their gaps are 17% wider. Where the ionised vacancy barely stays at its site, how far it settles depends on the search. ", "lab_check": "We found no measured thermodynamic level or formation energy of this defect in an amorphous film, so those and their trends with composition are unchecked. In crystalline ZnO, each method makes the vacancy deep, with no stable +1 charge, as is observed. Its filled level's depth there was 32% (1.0 eV) less than its absorption peak's energy in HSE06, which misses our bar of 0.8 eV, and 9 to 11% less in DD-PBE0 and HISS. With no bar set, 53 neutral vacancies' filled levels in amorphous InGaZnO₄ were compared with the mean optical depths of states in two sorts of transistor, which were put down to vacancies only by comparison with DFT. On average HSE06's were 17 and 31% too shallow, DD-PBE0's 36 and 13% too deep, and HISS's within 15%. HSE06's gap of amorphous InGaZnO₄ is 21% under measured ones, and DD-PBE0's and HISS's are 8 to 9% over.", "cell": {"atoms": "In36 Ga36 O108", "side_Å": 13.2, "film's_density_g/cm³": 6.02}, "site": "cell 3, site 133 (In2Ga), an O that was chosen at random, apart from its cell's others", "that_O_in_the_perfect_film": {"its_metals_(and_how_many_O_each_has)": "Ga at 1.94 Å (5 O), In at 2.02 Å (6 O), In at 2.03 Å (6 O)", "Bader_charge_e": -1.28, "electron's_potential_energy_over_the_mean_at_O_eV": 0.56, "atoms_within_3.5_Å_xyz": "O 0.00 0.00 0.00; Ga -1.73 -0.86 0.19; In 0.82 -1.13 -1.47; In 1.22 1.11 1.19; O -1.03 -2.14 -1.02; O -2.50 0.72 -0.67; O -1.62 -1.03 2.05; O 1.63 -0.96 2.37; O 0.75 2.97 0.01; O 2.52 -1.93 -0.34; O -0.78 0.09 -3.13; O 3.08 1.04 0.20; O 0.21 1.75 2.91; O 2.15 0.18 -2.65"}, "cell's_gap_eV": {"r²SCAN": 1.75, "HSE06": 2.8, "DD-PBE0": 3.75, "HISS": 3.79, "HSE06, relaxed": 2.83}, "calculated_static_permittivity_in_the_correction": 12.9, "charges": [{"charge": "+2", "starting_structures": "28", "film's_change": {"furthest_move": "O by 0.89 Å", "move_over_0.5_Å": "3 O, 3 In and 1 Ga", "bonds_broken": "4 In–O and 2 Ga–O", "bonds_made": "5 In–O"}, "atoms_within_3.5_Å_xyz": "O 1.11 -0.86 1.68; In 1.26 1.25 1.29; In 0.83 -1.21 -1.63; Ga -2.03 -1.02 0.24; O -0.99 -1.96 -0.96; O -2.39 0.65 -0.58; O -1.69 -0.96 2.01; O 0.63 2.89 0.03; O -0.69 -0.04 -3.06; O 2.50 -1.91 -0.48; O 3.05 1.04 0.21; O 2.12 0.18 -2.60; O 0.15 1.83 2.88; Ga 2.72 -1.69 1.31; Ga -2.35 0.62 -2.48", "formation_energy_eV": {"r²SCAN": 3.59, "HSE06": 3.87, "DD-PBE0": 4.73, "HISS": 5.06, "HSE06, relaxed": 3.96}, "of_which_the_images'_correction_in_r²SCAN_eV": 0.37}, {"charge": "+1", "starting_structures": "4", "trapped_electrons": {"of_the_highest_filled_level": "In with 5 O has 25% (and gains 0.38 e), In with 5 O has 13% (and gains 0.20 e)", "closest_of_those_metals": "In–In at 3.35 Å, against 3.50 in the perfect film"}, "film's_change": {"furthest_move": "O by 0.53 Å", "move_over_0.5_Å": "1 O", "bonds_broken": "1 In–O and 1 Ga–O"}, "trapped_electrons'_Kohn–Sham_level_eV": {"r²SCAN": -0.67, "HSE06": -1.16, "DD-PBE0": -1.98, "HISS": -1.67, "HSE06, relaxed": -1.25}, "formation_energy_eV": {"r²SCAN": 3.46, "HSE06": 3.51, "DD-PBE0": 3.97, "HISS": 4.31, "HSE06, relaxed": 3.56}, "of_which_the_images'_correction_in_r²SCAN_eV": 0.12}, {"charge": "0", "starting_structures": "24", "trapped_electrons": {"of_the_highest_filled_level": "In with 4 O has 20% (and gains 0.55 e), In with 4 O has 20% (and gains 0.55 e)", "closest_of_those_metals": "In–In at 2.87 Å, against 3.50 in the perfect film"}, "film's_change": {"furthest_move": "In by 0.51 Å", "move_over_0.5_Å": "1 In and 1 O", "bonds_broken": "2 In–O and 1 Ga–O"}, "atoms_within_3.5_Å_xyz": "In 0.91 0.95 0.82; In 0.84 -0.96 -1.31; Ga -2.00 -1.01 0.19; O -1.06 -2.06 -0.98; O -2.44 0.67 -0.63; O -1.64 -0.95 1.98; O 1.41 -0.93 2.18; O 0.63 3.01 -0.14; O 3.00 1.09 0.18; O 0.29 1.82 2.62; O 2.60 -1.88 -0.29; O -0.78 0.12 -3.15; O 2.19 0.23 -2.72", "trapped_electrons'_Kohn–Sham_level_eV": {"r²SCAN": -0.78, "HSE06": -1.34, "DD-PBE0": -2.17, "HISS": -1.84, "HSE06, relaxed": -1.45}, "formation_energy_eV": {"r²SCAN": 3.08, "HSE06": 2.83, "DD-PBE0": 2.88, "HISS": 3.23, "HSE06, relaxed": 2.83}}], "level_(+2/0)_from_the_conduction_edge_eV": {"r²SCAN": -0.26, "HSE06": -0.52, "DD-PBE0": -0.92, "HISS": -0.92, "HSE06, relaxed": -0.56}, "stable_charge_at_the_conduction_edge,_before_any_hop": {"r²SCAN": "0", "HSE06": "0", "DD-PBE0": "0", "HISS": "0", "HSE06, relaxed": "0"}, "those_methods_agree_on_it": true, "levels_with_every_charge_at_the_chosen_site_eV": {"(+2/+1)": {"r²SCAN": -0.13, "HSE06": -0.37, "DD-PBE0": -0.76, "HISS": -0.75, "HSE06, relaxed": -0.39}, "(+1/0)": {"r²SCAN": -0.38, "HSE06": -0.68, "DD-PBE0": -1.09, "HISS": -1.09, "HSE06, relaxed": -0.73}}, "correlation_energy_U_there,_the_second_electron's_level_less_the_first's_eV": {"r²SCAN": -0.24, "HSE06": -0.32, "DD-PBE0": -0.33, "HISS": -0.34, "HSE06, relaxed": -0.34}, "note_on_the_runs": "A run of rough relaxations has up to four, with the time of all and the steps of the longest.", "run_times": ["rough r²SCAN relaxations of a search, in our DFT code, 27 runs (179 to 180 atoms): 59 to 606 s each on 8 vCPUs (AMD EPYC, Intel Xeon).", "relaxations with a learned potential, and not DFT, 2 runs (179 atoms): 6 s each on one shared H100.", "r²SCAN relaxation and single point, in our DFT code, 3 runs (179 atoms): 246 to 387 s each on 8 vCPUs (AMD EPYC).", "single points in HSE06, DD-PBE0, HISS, with the search for lower states, in our DFT code, 4 runs (179 to 180 atoms): 38 to 95 s each on one H200.", "HSE06 relaxation and single point, in our DFT code, 4 runs (179 to 180 atoms): 21 to 59 s each on one H200.", "rough r²SCAN relaxations of a search, in our DFT code (179 atoms): 191 s on 4 vCPUs (AMD EPYC).", "the molecule O₂ in each method, in our DFT code (2 atoms): 256 s on 8 vCPUs (AMD EPYC).", "r²SCAN force constants by finite differences, in our DFT code (180 atoms): 351 s on 8 vCPUs (AMD EPYC).", "r²SCAN relaxation and single point, in our DFT code (180 atoms): 14 s on one H200.", "single points in r²SCAN, HSE06, DD-PBE0, HISS, with the search for lower states, in our DFT code (180 atoms): 140 s on one H200.", "single points in HSE06, with the search for lower states, in our DFT code (180 atoms): 39 s on one H200."]}